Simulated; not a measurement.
{"series": "Co(0001) | 3 atomic planes of N-terminated TiN(111) | another conductor", "what_changes": "that conductor, and with it the match of the lattices", "about": "These values are gathered from the members' own records, and the series may have further members that aren't given here. A pair of members is compared in the methods that have both. The methods disagree on it if two put it in opposite orders, each by more than any stated margin, and it's otherwise too close to tell if one is within that margin. Signs are counted likewise. A percentage is null where the mean size is within the margin. Agreement between methods doesn't show that they're right.", "quantities": [{"quantity": "the specific resistance at 300 K, in fΩ m²", "methods_and_checks": ["Landauer transmission at zero bias between perfect leads, by plane-wave DFT, with every method on one structure. The value is 1/G − (1/G₁ + 1/G₂)/2, where G₁ and G₂ are the ballistic conductances of the two leads alone. In a magnet each spin's resistance is found alone, and the two are combined in parallel. This method missed its lab check. On sharp joins of 27 pairs of elemental metals, the main method differed from the resistances measured in cold, mostly sputtered multilayers by a factor of 1.8 on average, with 16 too high, and several off by over threefold. A magnet counted by a quarter of the sum of its two spins' resistances. Without the 4 pairs that mix most in those samples the mean factor was 1.6. Where two pairs' measurements differ by over 75%, it ordered them rightly 83% of the time. Through a layer of h-BN it was many orders of magnitude under the one measurement, whose transferred sheet may not have been in clean contact. We found no usable measurement for a conducting liner, a residue or a compound's join."], "members": [{"member": "Cu(111)"}, {"member": "Co(0001)"}]}, {"quantity": "the work of adhesion (the least, where several interfaces were parted), in J/m²", "methods_and_checks": ["Plane-wave DFT, at 0 K, with the other methods as single points. Works of adhesion missed our lab check, on 12 similar pairs, nearly all with Cu. Clean cells at 0 K differed from the measurements, most of which were made hot, by 99% of their size on average (10 too high)."], "members": [{"member": "Cu(111)"}, {"member": "Co(0001)"}]}]}